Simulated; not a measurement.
{"formula": "Gd3Ag3GeSi2", "space_group": "P-62m", "property": "band gap", "method": {"name": "HSE06, without phonons or spin–orbit coupling", "program": "dft", "known_error": "In our tests HSE06 closed several narrow gaps, of up to 0.3 eV, and an optical one of 0.75 eV. A zero can also be false where the real crystal has a lower symmetry."}, "notes": ["The remaining notes are on the crystal's structure and ground state.", "r²SCAN can choose the wrong magnetic order in a metal."], "caution": "The crystal's structure or ground state is in some doubt; see the notes after the results.", "structure": {"cell": {"a": 7.119, "c": 4.244}, "sites": [["Gd", "3f", 0.416, 0, 0], ["Ag", "3g", 0.7439, 0, 0.5], ["Ge", "1a", 0, 0, 0], ["Si", "2d", "1/3", "2/3", 0.5]], "relaxed_in": "r²SCAN", "starting_structure": "a calculated one from the Open Quantum Materials Database"}, "values": {"band_gap_eV": 0.0}, "ground_state": {"method": "r²SCAN", "program": "dft", "energy_above_hull_meV_per_atom": 0, "band_gap_eV": 0.0, "magnetic_order": "antiferromagnetic", "kind_of_order_is_decided_in_this_method": false}, "notes_on_the_results": {"notes": ["The valence and conduction bands overlap, by at least 0.30 eV.", "The remaining notes are on the crystal's structure and ground state.", "The magnetic order is undecided, since the lowest states are too close to rank with confidence."]}, "run_times": {"this_property": ["HSE06 single point with band energies, 2 runs (18 atoms, 48 k-points, bands at 4 k-points, spin-polarised): 2.3 to 2.7 min each on 32 vCPUs (Intel Xeon).", "PBEsol+U single point, 2 runs (18 atoms, 6 k-points, spin-polarised): 16 to 17 s each on 4 vCPUs (Intel Xeon).", "PBEsol+U search for the lowest filling of the orbitals (18 atoms, 6 k-points, spin-polarised, light settings): 2.5 min on 4 vCPUs (Intel Xeon).", "Together these used 2.9 vCPU-hours."]}}